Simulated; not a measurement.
{"formula": "NiCoTeO6", "space_group": "P4_2nm", "property": "quasiparticle band gap", "method": {"name": "G₀W₀ from HSE06, without phonons or spin–orbit coupling, but for the values that name the coupling", "program": "VASP 6.6.1", "known_error": "In our tests on 15 magnetic insulators of 3d metals, G₀W₀ from HSE06 was within 0.45 eV of the measured gap, mostly an optical one, in five of divalent manganese, and 0.8 to 1.8 eV too wide in the others, but in one more, which r²SCAN leaves nearly without a gap, it was 1.1 eV too narrow."}, "notes": ["The least direct gap is taken within one spin.", "HSE06 can hold up moments and open a false gap in a compound that is really a metal, as many with one d electron or a mixed valence are.", "VASP gives the quasiparticle levels, in the ground state's magnetic order, and our own scripts extrapolate them in k-points and basis and interpolate them between k-points.", "Coordinates of k are in the reciprocal axes of the conventional cell.", "The remaining notes are on the crystal's structure and ground state.", "r²SCAN+U can choose the wrong magnetic order, or give one to a crystal that really has none."], "structure": {"cell": {"a": 4.483, "c": 8.998}, "sites": [["Ni", "2a", 0, 0, 0], ["Co", "2a", 0, 0, 0.3334], ["Te", "2a", 0, 0, 0.6674], ["O", "4c", 0.189, 0.189, 0.4979], ["O", "4c", 0.1956, 0.1956, 0.1712], ["O", "4c", 0.202, 0.202, 0.8305]], "relaxed_in": "r²SCAN+U (U = 2.4 eV on Ni and 2.3 eV on Co)", "starting_structure": "a calculated one from the Alexandria database"}, "values": {"band_gap_eV": 0.92, "gap_type": null, "valence_top_at": "near k = (0, 0, 0.25)", "conduction_bottom_at": "A", "least_direct_gap_eV": 1.03, "least_direct_gap_at": "A", "numerical_error_eV": 0.24, "band_gap_with_spin_orbit_eV": 0.91, "band_gap_in_HSE06_eV": 0.78, "distance_between_the_two_spins'_valence_tops_eV": 0.1, "distance_between_the_two_spins'_conduction_bottoms_eV": 0.72, "quasiparticle_weight_at_valence_top": 0.67, "quasiparticle_weight_at_conduction_bottom": 0.71}, "ground_state": {"method": "r²SCAN+U", "program": "our DFT code", "energy_above_hull_meV_per_atom": 48, "band_gap_eV": 0.09, "band_gap_with_spin_orbit_eV": 0.09, "magnetic_order": "ferromagnetic"}, "notes_on_the_results": {"notes": ["The d orbitals of Co and Ni are filled as in the ground state, but neither HSE06 nor G₀W₀ has a U.", "The valence top is in the minority spin, and the conduction bottom in the other.", "In r²SCAN+U the valence-band top lies elsewhere, at X.", "The valence top of the minority spin lies 0.10 eV above the other spin's, and the conduction bottom of the majority spin lies 0.72 eV below the other spin's. So either spin may have the valence top, whichever is named here. The two bottoms lie 1.41 eV apart in r²SCAN+U and 1.30 eV apart in HSE06.", "By their charge within the atoms' spheres, at the nearest k-points that were calculated, the states at the top are 45% Ni d and 40% O p, and those at the bottom 42% Co d and 31% O p. Those at the other spin's bottom are 78% Co d and 11% O p. In these runs HSE06's own gap is 0.78 eV, and these two states lie 1.38 eV apart in it. The electrons' permittivity ε∞, in the RPA on HSE06's orbitals, is 8.3 on the finest mesh, and 7.2 on the one before. The quasiparticles' weights Z are 0.67 at the top and 0.71 at the bottom.", "Convergence: meshes of 4 and 16 k-points, with the screening and the empty bands cut off at 100 eV, put the two edge states 1.22 eV apart. Extrapolating the mesh changes that by −0.01 eV, and extrapolating the basis by −0.28 eV. These steps are numerical, and only their sum is G₀W₀'s gap. The basis's effect was found by G₀W₀ from r²SCAN+U on a coarse mesh, with cutoffs of up to 320 eV, and carried to these states by a fit on their orbitals. The gap's numerical error is about ±0.24 eV, mostly from the basis. The error of the conduction bottoms' distance is about ±0.15 eV.", "With spin–orbit coupling and the spins along c, the gap is 0.91 eV and the two spins' conduction bottoms lie 0.73 eV apart. The shifts are those of like states in self-consistent r²SCAN+U, at the edges' k-points and others near them in energy. That run has a U of 4 eV, starts from the collinear filling of the d orbitals, and tries no other.", "The basis's effect was found from orbitals whose gap on the coarse mesh is 0.2 eV, far from HSE06's. In our tests on three fluorides of Cu and Cr with such a difference, that effect was wrong by up to 0.6 eV, in either direction. The numerical error allows only 0.1 eV for this."]}, "run_times": {"this_property": ["VASP, G₀W₀@HSE06 quasiparticle energies with ground states in r²SCAN+U and HSE06 (18 atoms, 4 k-points, 512 bands, 100 eV screening cutoff, spin-polarised): 25 min on 16 vCPUs (Intel Xeon).", "VASP, G₀W₀@HSE06 quasiparticle energies with ground states in r²SCAN+U and HSE06 (18 atoms, 16 k-points, 512 bands, 100 eV screening cutoff, spin-polarised): 80 min on 32 vCPUs (Intel Xeon).", "VASP, G₀W₀@r²SCAN+U quasiparticle energies with their ground state (18 atoms, 2 k-points, 512 bands, 100 eV screening cutoff, spin-polarised): 4.5 min on 16 vCPUs (AMD EPYC).", "VASP, G₀W₀@r²SCAN+U quasiparticle energies with their ground state, 2 runs (18 atoms, 2 k-points, spin-polarised): 23 min (1,824 bands, 260 eV screening cutoff) and 43 min (2,432 bands, 320 eV screening cutoff) on 32 vCPUs (AMD EPYC).", "VASP, r²SCAN+U band energies with and without spin–orbit coupling, including their ground state (18 atoms, 2 k-points, spin-polarised): 15 min on 16 vCPUs (Intel Xeon).", "Together these used 90 vCPU-hours."]}}